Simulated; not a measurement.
{"formula": "CdP2", "space_group": "I4_122", "property": "effective masses", "method": {"name": "r²SCAN without spin–orbit coupling or phonons, as the bare bands' conductivity masses, averaged over each edge's carriers at 300 K", "program": "The DFT code and BoltzTraP2 26.3.1", "known_error": "In our tests against HSE06 with spin–orbit coupling, r²SCAN's mean masses were 8% off for the electrons of 12 semiconductors and 13% off for the holes of nine, which were mostly too light."}, "notes": ["A carrier's mass is the harmonic mean over directions.", "The distance to the next band is the least at one k-point, among the states within 0.1 eV of the edge.", "Coordinates of k are in the reciprocal axes of the conventional cell."], "values": {"electron_mass_mₑ": 0.32, "electron_masses_by_direction_mₑ": {"in the ab plane": 0.97, "along c": 0.13}, "electron_density_of_states_mass_mₑ": 0.5, "effective_density_of_conduction_states_at_300_K_per_cm3": 8.9e+18, "conduction_bottom_at": "Γ", "distance_to_the_next_conduction_band_eV": 1.77, "hole_mass_mₑ": 0.56, "hole_masses_by_direction_mₑ": {"in the ab plane": 0.72, "along c": 0.38}, "hole_density_of_states_mass_mₑ": 0.95, "effective_density_of_valence_states_at_300_K_per_cm3": 2.3e+19, "valence_top_at": "near k = (0, 0, 0.28)", "distance_to_the_next_valence_band_eV": 0.68}, "structure": {"cell": {"a": 7.75, "c": 4.481}, "sites": [["Cd", "4a", 0, 0, 0], ["P", "8f", 0.4234, 0.25, 0.125]], "relaxed_in": "r²SCAN", "starting_structure": "a calculated one from the Alexandria database"}, "ground_state": {"method": "r²SCAN", "program": "dft", "energy_above_hull_meV_per_atom": 20, "magnetic_order": "none"}, "notes_on_the_results": {"notes": ["The remaining notes are on the crystal's structure and ground state.", "The crystal lies 20 meV per atom above another structure of this formula, one from the Materials Project in space group P4_12_12.", "At its size, the gap in r²SCAN is typically 20 to 40% too narrow, by our tests, and can be under half the real one."]}, "run_times": {"this_property": ["r²SCAN single point with band energies, 5 runs (6 atoms, 81 k-points): from 5 s (bands at 1 k-point) to 15 s (bands at 253 k-points) on 4 vCPUs (AMD EPYC), summing to 52 s.", "r²SCAN single point with band energies, 2 runs (6 atoms, 81 k-points, bands at 320 k-points): 7 to 8 s each on 16 vCPUs (AMD EPYC).", "BoltzTraP2, band interpolation and Boltzmann transport (6 atoms, 2 bands, 693 irreducible k-points): 24 s on 4 vCPUs (AMD EPYC).", "Together these used 9.1 vCPU-minutes."]}}